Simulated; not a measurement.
{"formula": "Y6SnSe5", "space_group": "C2/m", "property": "Bader charges", "method": {"name": "r²SCAN+rVV10, with Bader's analysis of the density", "program": "our DFT code", "known_error": "In our tests on over 100 crystals, our DFT code's and VASP's mean charges of an element differed by 0.01 e in the median, and by about 0.3 e at most, in perchlorates, where our DFT code's match a calculation with all the electrons."}, "notes": ["A Bader charge is not an oxidation state: in a salt it's usually smaller, and in an alloy it also counts how the atoms share the space.", "Our own script averages the atoms' charges, and gives any maximum of the density on a bond between two like atoms of a non-metal or metalloid to those atoms.", "Electrons between the atoms, as in an electride, count as an atom's unless the density has a maximum there.", "The values leave out spin–orbit coupling."], "structure": {"cell": {"a": 7.144, "b": 12.357, "c": 7.131, "beta": 109.47}, "sites": [["Y", "4i", 0.2533, 0, 0.747], ["Y", "8j", 0.2465, 0.3314, 0.7452], ["Sn", "2a", 0, 0, 0], ["Se", "2d", 0, 0.5, 0.5], ["Se", "4g", 0, 0.3328, 0], ["Se", "4h", 0, 0.1653, 0.5]], "relaxed_in": "r²SCAN+rVV10", "starting_structure": "a calculated one from the Alexandria database"}, "values": {"mean_charges_e": {"Y": 1.7, "Sn": -2.05, "Se": -1.63}, "mean_basin_volumes_Å3": {"Y": 16.3, "Sn": 39.0, "Se": 32.0}}, "ground_state": {"method": "r²SCAN+rVV10", "program": "our DFT code", "energy_above_hull_meV_per_atom": 4, "magnetic_order": "none"}, "run_times": {"this_property": ["Our DFT code, r²SCAN+rVV10 single point with Bader charges (12 atoms, 288 k-points): 25 s on 16 vCPUs (AMD EPYC)."]}}